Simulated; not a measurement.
{"formula": "Ba2RuO5(OH)", "space_group": "Cm", "property": "relaxed structure and formation energy", "method": {"name": "r²SCAN", "program": "dft", "known_error": "On oxides and halides in our tests, it missed measured formation enthalpies by 0.07 eV per atom and volumes by 1% on average. Its competing phases and elements may have used any of our builds. Put on one zero, their energies agreed within 0.13 meV per atom in nine of ten, but about one magnetic run in fifty ended in another state."}, "notes": ["A learned potential took the relaxation's first steps, and DFT finished it. No distortion of lower symmetry was looked for, except any that an order of spins or orbitals brings, so the crystal may be unstable against one.", "The hull is built from a list of measured and predicted phases of these elements, in the same method. Most of those were relaxed by a learned potential and then loosely by DFT, which in a few left the potential's cell as it was.", "In our tests the cohesive energies of 22 transition metals missed by 0.4 eV per atom on average, and a compound carries its elements' errors in proportion.", "A label such as O1 counts that element's sites, in the structure's order.", "The formation energy is relative to bcc Ba, hcp Ru, O₂ molecules and H₂ molecules.", "Our list of phases has no other structure of this formula, so none was compared.", "Its gap is called direct or indirect in the zone of the magnetic cell, which is twice as large as the crystal's primitive cell and folds its bands.", "The calculation leaves out spin–orbit coupling, which is strong on Ru, and can change or remove the moments, and with them the order and any gap.", "r²SCAN can choose the wrong magnetic order, or give one to a crystal that really has none."], "caution": "Some of these results are doubtful; see the notes after them.", "structure": {"cell": {"a": 8.009, "b": 8.941, "c": 5.482, "beta": 133.36}, "sites": [["Ba", "4b", 0, 0.2383, 0], ["Ru", "2a", 0.4962, 0, 0.4972], ["O", "2a", 0.2482, 0, 0.4412], ["O", "2a", 0.3758, 0, 0.0773], ["O", "2a", 0.7207, 0, 0.9507], ["O", "2a", 0.819, 0, 0.6008], ["O", "4b", 0.003, 0.2877, 0.498], ["H", "2a", 0.8191, 0, 0.4242]], "relaxed_in": "r²SCAN", "before_relaxation": {"source": "a calculated one from the Alexandria database", "space_group": "Cm", "cell": {"a": 8.109, "b": 9.045, "c": 5.569, "beta": 132.87}, "sites": [["Ba", "4b", 0, 0.2371, 0], ["Ru", "2a", 0.4989, 0, 0.5011], ["O", "2a", 0.2485, 0, 0.4388], ["O", "2a", 0.3798, 0, 0.0805], ["O", "2a", 0.7208, 0, 0.9549], ["O", "2a", 0.822, 0, 0.6062], ["O", "4b", 0.0119, 0.2873, 0.5049], ["H", "2a", 0.8169, 0, 0.4251]]}}, "values": {"formation_energy_eV_per_atom": -1.883, "energy_above_hull_meV_per_atom": 29, "cohesive_energy_eV_per_atom": 4.86, "band_gap_eV": 0.25, "gap_is_direct": true, "least_direct_gap_eV": 0.25, "density_g_per_cm3": 5.5, "volume_Å3_per_atom": 14.27, "magnetic_order": "antiferromagnetic", "kind_of_order_is_decided_in_this_method": true, "net_moment_μB_per_formula_unit": 0.0, "dimensions_of_bonding": 3, "is_polar": true, "nearest_neighbours_Å": {"O–H": 0.97, "Ru–O": 1.78, "Ba–O": 2.66}, "neighbours": {"Ba": "11 O at 2.66 to 3.36 Å [1 more O at 3.47 Å]", "Ru": "6 O (5 at 1.78 to 1.90 and 1 at 2.23 Å) [RuO₆ octahedron, uneven bonds, angles 76 to 103°]", "O1": "1 Ru at 1.79 Å and 4 Ba (2 at 2.78 and 2 at 3.23 Å)", "O2": "1 Ru at 1.78 Å and 2 Ba at 2.69 Å", "O3 and O5": "1 Ru at 1.81 to 1.90 Å and 4 Ba at 2.75 to 3.05 Å", "O4": "1 H at 0.97 Å, 1 Ru at 2.23 Å and 4 Ba (2 at 2.66 and 2 at 3.36 Å)", "H": "1 O at 0.97 Å, facing 1 O at 2.13 Å (O–H···O 164°)"}, "shortest_distances_of_other_pairs_Å": {"Ba–Ru": 3.59, "Ba–Ba": 4.0}, "lowest_mixture_of_other_formulas": [{"formula": "Ba3Ru2O9", "space_group": "R-3c", "share_of_atoms": 0.7, "formation_energy_eV_per_atom": -2.036, "structure_is_from": "Alexandria"}, {"formula": "Ba(OH)2", "space_group": "P2_1/c", "share_of_atoms": 0.25, "formation_energy_eV_per_atom": -1.939, "structure_is_from": "the Materials Project"}, {"formula": "O2", "space_group": "C2/m", "share_of_atoms": 0.05, "formation_energy_eV_per_atom": -0.028, "structure_is_from": "the Materials Project"}], "energy_above_that_mixture_meV_per_atom": 29}, "notes_on_the_results": {"notes": ["Through its 11 O, Ba shares faces with 6 Ba and 3 Ru, an edge with 1 Ru, and corners with 10 Ba. Through its 6 O, Ru shares faces with 6 Ba, and edges with 2 Ba.", "Without a U, the gap in r²SCAN of a compound with moments on an open d shell can be several times too narrow."]}, "run_times": {"relaxation_and_ground_state": ["The learned potential PET-MAD, first guess at the structure, which DFT may not use (10 atoms): 12 s on 4 vCPUs (Intel Xeon).", "r²SCAN single point, 3 runs (10 atoms): from 15 s (128 k-points, light settings) to 30 s (128 k-points, spin-polarised, light settings) on 4 vCPUs (Intel Xeon), summing to 67 s.", "r²SCAN single point, 7 runs (spin-polarised): from 7 s (20 atoms, 64 k-points, light settings) to 44 s (10 atoms, 600 k-points) on 16 vCPUs, summing to 2.4 min.", "r²SCAN relaxation (10 atoms, 315 k-points, spin-polarised, 9 steps): 25 s on 16 vCPUs (AMD EPYC).", "r²SCAN single point with band energies, 2 runs (20 atoms, 300 k-points, spin-polarised): 66 s (bands at 21 k-points) and 80 s (bands at 149 k-points) on 16 vCPUs (Intel Xeon).", "Together these used 88 vCPU-minutes."]}}